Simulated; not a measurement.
{"formula": "CaCu2", "space_group": "P6/mmm", "property": "orbital make-up of the electronic states", "method": {"name": "r²SCAN, with Löwdin's projections of the states", "program": "our DFT code", "known_error": "In our tests on 61 crystals, our DFT code and VASP agreed within 0.05 eV on a centre and 1 point on a share nine times in ten, but another choice of orbitals often changes a share by 10 to 60% of itself, and typically moves a centre by 0.1 eV, or by 0.3 for an early metal's d and 0.7 for a metal's p."}, "notes": ["Our DFT code projects the states on free atoms' orbitals, made orthogonal by Löwdin's method, and our own script averages over energy, so counts and shares are approximate.", "A shell's centre is the mean energy of the middle 80% of its filled states, over all its element's atoms, and its marks are the means around their 10% and 90% points. Its count includes its share of the bonds, so a formally empty shell has one too.", "Energies are from the Fermi level, and states are counted down to −12 eV. A shell may have gaps between its marks, so its centre is a mean and needn't be a level. Weight in a distant band can pull a mark far out, and the centre too.", "Densities of states are of both spins, and are converged to about 5%, except beside narrow peaks and in dips. Those at the Fermi level are averaged over about 0.1 eV, so beside a steep edge they take in its tail.", "The empty d shell of Ca is projected on for the shares, and not for the counts.", "The d shell of Ca is wide enough to take in part of the neighbours' states, so its weight at the Fermi level can be too high."], "caution": "Some of these results are doubtful; see the notes after them.", "values": {"filled_shells": {"Cu 3d": {"electrons_per_atom": 9.9, "centre_eV": -3.01, "lower_mark_eV": -3.8, "upper_mark_eV": -2.2}}, "states_at_the_fermi_level_per_eV_per_atom": 0.39, "mean_states_per_eV_per_atom_in_ranges_from_the_fermi_level": {"−1.5 to 0 eV": 0.35, "−0.3 to 0 eV": 0.34, "0 to 0.3 eV": 0.45, "0 to 1.5 eV": 0.55}, "shares_at_the_fermi_level_percent": {"Ca 3d": 28, "Cu 3d": 11, "the rest": 61}, "states_at_the_fermi_level_per_eV_per_atom_of_its_element": {"Ca 3d": 0.33, "Cu 3d": 0.065}}, "structure": {"cell": {"a": 4.158, "c": 3.871}, "sites": [["Ca", "1a", 0, 0, 0], ["Cu", "2d", "1/3", "2/3", 0.5]], "relaxed_in": "r²SCAN", "starting_structure": "a calculated one, made by putting other elements into a structure from the Materials Project or the Crystallography Open Database and relaxing it with the learned potential PET-OMat"}, "ground_state": {"method": "r²SCAN", "program": "our DFT code", "energy_above_hull_meV_per_atom": 41, "magnetic_order": "none"}, "notes_on_the_results": {"notes": ["Within 1.5 eV of the Fermi level the density of states, per eV and atom and averaged over about 0.1 eV, is highest (0.65) at +1.15 eV. Within 1.5 eV of the Fermi level it is lowest (0.28) at −0.35 eV.", "The rest of the states lies in shells that aren't named, such as most elements' outer s, or in no orbital, as between the atoms. At the Fermi level it is so large that the named shells are a poor description. Most metals' empty p shells aren't projected on, so their neighbours' counts and shares take in part of that weight.", "The remaining notes are on the crystal's structure and ground state.", "Another structure of this formula, one built by analogy with a form of EuCu₂, in space group Imma, lies 20 meV per atom below the crystal."]}, "run_times": {"this_property": ["Our DFT code, r²SCAN single point with density of states, 2 runs (3 atoms, 900 k-points, 5,508-point k-mesh for the density of states): 16 to 17 s each on 4 vCPUs (Intel Xeon).", "Of these, the runs added for the analysis of the shells (methods run: r²SCAN) used 64 vCPU-seconds.", "Of these, the runs added for the analysis of the Fermi level (methods run: r²SCAN) used 68 vCPU-seconds.", "A calculation may also rest on runs that weren't added for it."]}}